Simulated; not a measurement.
{"formula": "La6RuRh", "space_group": "R-3", "property": "orbital make-up of the electronic states", "method": {"name": "r²SCAN, with Löwdin's projections of the states", "program": "our DFT code", "known_error": "In our tests on 61 crystals, our DFT code and VASP agreed within 0.05 eV on a centre and 1 point on a share nine times in ten, but another choice of orbitals often changes a share by 10 to 60% of itself, and typically moves a centre by 0.1 eV, or by 0.3 for an early metal's d and 0.7 for a metal's p."}, "notes": ["Our DFT code projects the states on free atoms' orbitals, made orthogonal by Löwdin's method, and our own script averages over energy, so counts and shares are approximate.", "A shell's centre is the mean energy of the middle 80% of its filled states, over all its element's atoms, and its marks are the means around their 10% and 90% points. Its count includes its share of the bonds, so a formally empty shell has one too.", "Energies are from the Fermi level, and states are counted down to −12 eV, or −17 for La 5d. A shell may have gaps between its marks, so its centre is a mean and needn't be a level. Weight in a distant band can pull a mark far out, and the centre too.", "Densities of states are of both spins, and are converged to about 5%, except beside narrow peaks and in dips. Those at the Fermi level are averaged over about 0.1 eV, so beside a steep edge they take in its tail.", "The rest of the states lies in shells that aren't named, such as most elements' outer s, or in no orbital, as between the atoms. Most metals' empty p shells aren't projected on, so their neighbours' counts and shares take in part of that weight.", "The d shell of La is wide enough to take in part of the neighbours' states, so its weight in the filled states and at the Fermi level can be too high.", "The f shell of La is empty in the free atom, so its count is mixed in from other states, and its weight in the filled states and at the Fermi level depends much on the projection."], "structure": {"cell": {"a": 6.946, "c": 20.124}, "sites": [["La", "18f", 0.0039, 0.336, 0.5843], ["Ru", "3a", 0, 0, 0], ["Rh", "3b", 0, 0, 0.5]], "relaxed_in": "r²SCAN", "starting_structure": "a calculated one from the Alexandria database"}, "values": {"filled_shells": {"La 5d": {"electrons_per_atom": 2.1, "centre_eV": -1.48, "lower_mark_eV": -3.1, "upper_mark_eV": -0.2}, "La 4f": {"electrons_per_atom": 0.1, "centre_eV": -1.74, "lower_mark_eV": -3.1, "upper_mark_eV": -0.2}, "Ru 4d": {"electrons_per_atom": 7.4, "centre_eV": -2.32, "lower_mark_eV": -2.9, "upper_mark_eV": -1.5}, "Rh 4d": {"electrons_per_atom": 8.3, "centre_eV": -3.0, "lower_mark_eV": -3.2, "upper_mark_eV": -2.1}}, "states_at_the_fermi_level_per_eV_per_atom": 0.94, "mean_states_per_eV_per_atom_in_ranges_from_the_fermi_level": {"−1.5 to 0 eV": 0.91, "−0.3 to 0 eV": 0.98, "0 to 0.3 eV": 1.04, "0 to 1.5 eV": 1.72}, "shares_at_the_fermi_level_percent": {"La 5d": 76, "La 4f": 7, "Ru 4d": 3, "Rh 4d": 2, "the rest": 13}, "states_at_the_fermi_level_per_eV_per_atom_of_its_element": {"La 5d": 0.95, "La 4f": 0.086, "Ru 4d": 0.22, "Rh 4d": 0.15}}, "ground_state": {"method": "r²SCAN", "program": "our DFT code", "energy_above_hull_meV_per_atom": 70, "magnetic_order": "none"}, "notes_on_the_results": {"notes": ["Within 1.5 eV of the Fermi level the density of states, per eV and atom and averaged over about 0.1 eV, is highest (2.40) at +0.90 eV. Within 1.5 eV of the Fermi level it is lowest (0.72) at −0.45 eV."]}, "run_times": {"this_property": ["Our DFT code, r²SCAN single point with density of states (8 atoms, 6×6×6 k-mesh, 12×12×12 k-mesh for the density of states): 37 s on 16 vCPUs (AMD EPYC)."]}}